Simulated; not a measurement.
{"formula": "Ca3Fe2TiO8", "space_group": "P2_1", "property": "electronic permittivity and Born charges", "method": {"name": "HSE06 perturbation theory, with the ions held, on the structure from r²SCAN+U (U = 2.5 eV on Fe and 1.4 eV on Ti), in its magnetic order", "program": "dft", "known_error": "In our tests of HSE06 on 15 magnetic insulators, beside four in which it gave no value or didn't finish, the electronic permittivity was typically 6% from the measured one, and no crystal's mean error was much over 10%, except in two compounds of Eu, whose values were 20 and 51% too high."}, "notes": ["The indices and the reflectance, at normal incidence, hold well below the gap and above the vibrations, and the polarisability is by Clausius and Mossotti's relation. A single permittivity is a mean over directions, and the single index and the reflectance follow from the mean electronic permittivity. The principal indices are listed lowest first, and the birefringence is their spread.", "Tensors have x along a and y in the plane of a and b, and a Born tensor is that of the atom at its site's listed position, with a row for each direction of the field. An element's sites are numbered in the structure's order.", "The structure's stability wasn't tested in HSE06.", "The remaining notes are on the crystal's structure and ground state.", "In our tests on oxides, the gap in r²SCAN with a U missed measured ones by 0.5 eV on average, and was about as often too wide as too narrow.", "r²SCAN+U can choose the wrong magnetic order, or give one to a crystal that really has none."], "caution": "The crystal's structure or ground state is in some doubt; see the notes after the results.", "structure": {"cell": {"a": 5.52, "b": 5.467, "c": 11.162, "beta": 90.06}, "sites": [["Ca", "2a", 0.2268, -0.0006, 0.1864], ["Ca", "2a", 0.2272, 0, 0.8137], ["Ca", "2a", 0.2287, 0.0655, 0.4993], ["Fe", "2a", 0.2564, 0.531, 0.3283], ["Fe", "2a", 0.3129, 0.4767, 0.9995], ["Ti", "2a", 0.2654, 0.5305, 0.6641], ["O", "2a", 0.0196, 0.8103, 0.3534], ["O", "2a", 0.0295, 0.8042, 0.6457], ["O", "2a", 0.1725, 0.5631, 0.8548], ["O", "2a", 0.1739, 0.5617, 0.1447], ["O", "2a", 0.3394, 0.5133, 0.5022], ["O", "2a", 0.3766, 0.1324, 0.0002], ["O", "2a", 0.4694, 0.2596, 0.7043], ["O", "2a", 0.4767, 0.2526, 0.2968]], "relaxed_in": "r²SCAN+U (U = 2.5 eV on Fe and 1.4 eV on Ti)", "starting_structure": "a calculated one from the Materials Project"}, "values": {"electronic_permittivity": 4.46, "refractive_index": 2.11, "principal_refractive_indices": [2.095, 2.109, 2.13], "birefringence": 0.034, "reflectance_below_the_gap": 0.128, "electronic_polarisability_Å3_per_formula_unit": 21.5, "electronic_permittivity_tensor": [[4.39, 0, 0.02], [0, 4.45, 0], [0.02, 0, 4.53]], "born_charges_e": [{"site": "Ca1", "mean": 2.43, "tensor": [[2.64, 0.05, -0.08], [0.15, 2.28, -0.13], [0.2, -0.02, 2.38]]}, {"site": "Ca2", "mean": 2.43, "tensor": [[2.43, 0.03, 0.08], [0.17, 2.48, 0.14], [-0.17, -0.01, 2.38]]}, {"site": "Ca3", "mean": 2.39, "tensor": [[2.46, 0.07, 0.02], [0.11, 2.43, 0.02], [-0.02, 0.05, 2.29]]}, {"site": "Fe1", "mean": 4.45, "tensor": [[4.58, -0.22, -0.62], [0.16, 4.52, -0.04], [0.43, -0.14, 4.25]]}, {"site": "Fe2", "mean": 2.92, "tensor": [[2.36, -0.16, 0.03], [0.27, 2.75, -0.01], [0.01, -0.01, 3.64]]}, {"site": "Ti", "mean": 5.82, "tensor": [[5.99, -0.21, 0.87], [0.19, 5.99, 0.02], [-0.33, 0.14, 5.47]]}, {"site": "O1", "mean": -2.73, "tensor": [[-3.3, 1.14, 0.05], [1.16, -3.03, 0], [0.06, -0.03, -1.88]]}, {"site": "O2", "mean": -2.74, "tensor": [[-3.14, 1.16, -0.09], [1.16, -3.19, 0.02], [-0.07, 0.01, -1.88]]}, {"site": "O3", "mean": -2.44, "tensor": [[-2.0, 0.12, -0.5], [0.02, -1.67, 0.18], [-0.49, 0.32, -3.65]]}, {"site": "O4", "mean": -2.37, "tensor": [[-2.0, 0.11, 0.53], [0, -1.7, -0.19], [0.47, -0.3, -3.41]]}, {"site": "O5", "mean": -2.62, "tensor": [[-1.83, -0.02, 0.11], [-0.1, -1.65, -0.05], [0.25, -0.09, -4.38]]}, {"site": "O6", "mean": -2.08, "tensor": [[-1.94, 0.51, -0.02], [0.65, -2.67, 0.02], [0.03, -0.05, -1.63]]}, {"site": "O7", "mean": -2.73, "tensor": [[-3.03, 1.14, -0.17], [1.24, -3.36, 0.26], [-0.2, 0.26, -1.8]]}, {"site": "O8", "mean": -2.73, "tensor": [[-3.22, 1.15, -0.2], [1.31, -3.19, 0.17], [-0.16, 0.11, -1.79]]}]}, "ground_state": {"method": "r²SCAN+U", "program": "dft", "energy_above_hull_meV_per_atom": 9, "magnetic_order": "antiferromagnetic"}, "notes_on_the_results": {"notes": ["The remaining notes are on the crystal's structure and ground state.", "In rougher runs, whose k-points may differ, another magnetic order lies only 2.7 meV per Fe above the one that is given, and has a gap in r²SCAN+U that is about 0.4 eV narrower."]}, "run_times": {"this_property": ["HSE06 single point (56 atoms, 8 k-points, spin-polarised): 4.6 min on 16 vCPUs (Intel Xeon).", "HSE06 DFPT permittivity and Born charges with their ground state (56 atoms, 8 k-points, further k-points of its own for the field's response, spin-polarised): 25 min on 32 vCPUs (Intel Xeon).", "Together these used 15 vCPU-hours."]}}